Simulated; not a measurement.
{"formula": "Mn2InO5", "space_group": "Cmcm", "property": "electric field gradients and quadrupole couplings", "method": {"name": "r²SCAN+U (U = 1.7 eV on Mn)", "program": "dft", "known_error": "In our tests on 74 crystals, none a known magnet or with a U, 83 quadrupole couplings lay typically 10% from the measured ones, but small ones can be far off, and in four salts with nearly degenerate d orbitals Fe's Mössbauer splittings were mostly 1.6 to 3 times too large."}, "notes": ["The gradients are for atoms at rest. Vzz is the tensor's principal value of largest size. A coupling is the size of eQVzz/h, for the isotope's tabulated quadrupole moment Q (Stone, IAEA, INDC(NDS)-0833, 2021). A site's number counts its element's sites in the structure's order.", "Spin–orbit coupling is left out, which can move the gradients at and beside In. In our tests it moved some heavy elements' by next to nothing, and Bi's in Bi₂Se₃ by over half.", "The gradients are those of the magnetic state, whose order, uneven filling of the orbitals or slight distortion can give a site a gradient or an asymmetry that the structure's symmetry forbids. Where it makes a site's atoms differ, the largest is given. An NQR line leaves out the hyperfine field of that order, which would split it.", "The remaining notes are on the crystal's structure and ground state.", "r²SCAN+U can choose the wrong magnetic order, or give one to a crystal that really has none."], "caution": "Some of these results are doubtful; see the notes after them.", "values": {"sites": {"Mn": {"Vzz_1e21_V_per_m2": 3.66, "asymmetry": 0.56, "isotope": "55Mn", "quadrupole_coupling_size_MHz": 29.2, "highest_NQR_line_MHz": 8.31}, "In": {"Vzz_1e21_V_per_m2": -3.41, "asymmetry": 0.3, "Vzz_axis": "along c", "isotope": "115In", "quadrupole_coupling_size_MHz": 63.6, "highest_NQR_line_MHz": 10.5}, "O1": {"Vzz_1e21_V_per_m2": -4.63, "asymmetry": 0.47, "isotope": "17O", "quadrupole_coupling_size_MHz": 2.87, "highest_NQR_line_MHz": 0.827}, "O2": {"Vzz_1e21_V_per_m2": -8.62, "asymmetry": 0.1, "isotope": "17O", "quadrupole_coupling_size_MHz": 5.34, "highest_NQR_line_MHz": 1.6}, "O3": {"Vzz_1e21_V_per_m2": -5.17, "asymmetry": 0.53, "isotope": "17O", "quadrupole_coupling_size_MHz": 3.2, "highest_NQR_line_MHz": 0.915}}}, "structure": {"cell": {"a": 3.967, "b": 9.699, "c": 9.967}, "sites": [["Mn", "8f", 0, 0.1374, 0.0552], ["In", "4c", 0, 0.7948, 0.25], ["O", "4c", 0, 0.211, 0.25], ["O", "8f", 0, 0.0474, 0.6092], ["O", "8f", 0, 0.3136, 0.551]], "relaxed_in": "r²SCAN+U (U = 1.7 eV on Mn)", "starting_structure": "a calculated one from the Alexandria database"}, "ground_state": {"method": "r²SCAN+U", "program": "dft", "energy_above_hull_meV_per_atom": 100, "magnetic_order": "antiferromagnetic"}, "notes_on_the_results": {"notes": ["By Löwdin's projections, In's p orbital along the axis of Vzz holds 0.42 electrons, and the two across it 0.39 each on average. These counts move charge from anions to cations, so they compare only between sites with like neighbours, and to about 0.03 electron. In our tests an imbalance of under 0.2 electron followed the gradient poorly.", "At Mn, O1, O2 and O3, a coarser mesh of k-points may change the gradient by up to a quarter, or by 0.04 × 10²¹ V/m² where it is small.", "The remaining notes are on the crystal's structure and ground state.", "Another structure of this formula, one from the Materials Project in space group Pbam, lies 94 meV per atom below the crystal.", "The electrons with a U may settle in several states, and this is the lowest that a search found in this cell.", "The crystal comes out as a metal with its U, which suits insulators: a U favours moments, and an order of charges or orbitals that would open a gap can be missed."]}, "run_times": {"this_property": ["r²SCAN+U single point with electric field gradients, 2 runs (32 atoms, spin-polarised): 27 s (126 k-points) and 45 s (256 k-points) on 16 vCPUs (AMD EPYC).", "r²SCAN+U single point (32 atoms, 240 k-points, spin-polarised): 51 s on 16 vCPUs (AMD EPYC).", "Together these used 33 vCPU-minutes."]}}